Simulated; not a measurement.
{"formula": "Cs2Ag2TiS4", "space_group": "P4_2/mcm", "property": "each d shell's own U and V, and the gap and moments with them", "method": {"name": "linear response for U and V, starting from the crystal as relaxed in r²SCAN+rVV10", "program": "dft", "settings": {"element": "Ti"}, "run_in": "PBEsol+U+V", "as_run": ["The DFT code calculated U and V by linear response in PBEsol, without spin and with no atom moved, and repeated that until they were self-consistent."], "by_quantity": ["band gap: PBEsol with its own U and V"], "in_general": "U, the repulsion within a d shell, and V, that with the ligands' p shells, come from their occupations' response to shifted levels, self-consistently in PBEsol, on the ground state's structure and magnetic order. A U belongs to its functional and orbitals, here the 2+ ions'. Gaps missed measured ones by 0.7 eV on average. A 3d oxide's valence top can be falsely O p, as in LiCoO₂. The DFT code calculates the states, their responses and each U and V. Our own scripts take means, gaps and orbitals' shares from its outputs, and the middle of any V that it gives only as a range.", "caveats": ["U and V are calculated, but the orbitals on which they act were chosen here partly for giving gaps nearer to some measured ones, perhaps including this crystal's."]}, "notes": ["The DFT code calculated U and V by linear response in PBEsol, without spin and with no atom moved, and repeated that until they were self-consistent.", "The d shell is full on Ag, which gets no U, since a full shell barely responds."], "structure": {"cell": {"a": 6.005, "c": 13.597}, "sites": [["Cs", "4i", 0.2714, 0.2714, 0], ["Ag", "4e", 0, 0.5, 0.25], ["Ti", "2b", 0, 0, 0.25], ["S", "8o", 0.2158, 0.2158, 0.3513]], "relaxed_in": "r²SCAN+rVV10", "starting_structure": "a measured one from the Crystallography Open Database"}, "values": {"mean_U_by_linear_response_in_eV": 4.58, "mean_V_to_the_ligands_by_linear_response_in_eV": 0.34, "band_gap_by_PBEsol+U+V_in_eV": 1.68, "largest_moment_of_an_atom_by_PBEsol+U+V_in_μB": 0, "d_share_of_the_valence-band_top_by_PBEsol+U+V_in_%": 25}, "notes_on_the_results": {"notes": ["U: Ti 4.58 eV. V: Ti–S 0.34 eV at 2.29 Å.", "Raising the d levels of one Ti atom drives electrons out of its shell at 0.660 per eV with the potential held, and at 0.161 once the other electrons have responded. U is roughly the difference of those two rates' reciprocals.", "Occupations of the natural d orbitals, out of 1: Ti, 2.39 electrons, 0.30 × 2, 0.27, 0.16 × 2 of each spin.", "Band gap: U and V give 1.68 eV, the same U alone gives 1.56 eV, and plain PBEsol gives 1.50 eV.", "Within 0.3 eV of the k-mesh's band edges, the valence band is 72% S p and 25% Ag d, and the conduction band 51% Ti d, 12% S p and 37% other orbitals. Here d is counted on the 2+ ions' orbitals, and the other orbitals are all the rest, such as s bands and the other cations' empty shells."]}, "run_times": {"this_calculation": ["PBEsol+U+V self-consistent Hubbard parameters by DFPT with ground states and bands (18 atoms, 4 k-points, 4-point q-mesh): 3.5 min on 16 vCPUs (Intel Xeon)."]}}